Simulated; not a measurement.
{"formula": "VCoRuAl", "space_group": "F-43m", "property": "orbital make-up of the electronic states", "method": {"name": "r²SCAN, with Löwdin's projections of the states", "program": "our DFT code", "known_error": "In our tests on 61 crystals, our DFT code and VASP agreed within 0.05 eV on a centre and 1 point on a share nine times in ten, but another choice of orbitals often changes a share by 10 to 60% of itself, and typically moves a centre by 0.1 eV, or by 0.3 for an early metal's d and 0.7 for a metal's p."}, "notes": ["Our DFT code projects the states on free atoms' orbitals, made orthogonal by Löwdin's method, and our own script averages over energy, so counts and shares are approximate.", "A shell's centre is the mean energy of the middle 80% of its filled states, over all its element's atoms, and its marks are the means around their 10% and 90% points. Its count includes its share of the bonds, so a formally empty shell has one too.", "Energies are from the Fermi level, and states are counted down to −12 eV, or −17 for V 3d and Al 3p. A shell may have gaps between its marks, so its centre is a mean and needn't be a level. Weight in a distant band can pull a mark far out, and the centre too.", "Densities of states are of both spins, and are converged to about 5%, except beside narrow peaks and in dips. Those at the Fermi level are averaged over about 0.1 eV, so beside a steep edge they take in its tail.", "The rest of the states lies in shells that aren't named, such as most elements' outer s, or in no orbital, as between the atoms. Most metals' empty p shells aren't projected on, so their neighbours' counts and shares take in part of that weight.", "The remaining notes are on the crystal's structure and ground state.", "r²SCAN puts the magnetic metals Cr, Fe and Co too low in energy beside many of their compounds, so one that has been made can seem unstable, most of all where that element is among its competing phases.", "r²SCAN can give a metal moments that are too large, or that the real one lacks, and can choose the wrong order."], "structure": {"cell": {"a": 5.861}, "sites": [["V", "4a", 0, 0, 0], ["Co", "4c", 0.25, 0.25, 0.25], ["Ru", "4d", 0.75, 0.75, 0.75], ["Al", "4b", 0.5, 0.5, 0.5]], "relaxed_in": "r²SCAN", "starting_structure": "a calculated one from the Open Quantum Materials Database"}, "values": {"filled_shells": {"V 3d": {"electrons_per_atom": 3.8, "centre_eV": -2.69, "lower_mark_eV": -5.0, "upper_mark_eV": -0.8}, "Co 3d": {"electrons_per_atom": 7.8, "centre_eV": -2.47, "lower_mark_eV": -4.3, "upper_mark_eV": -1.1}, "Ru 4d": {"electrons_per_atom": 7.5, "centre_eV": -3.18, "lower_mark_eV": -5.2, "upper_mark_eV": -1.4}, "Al 3p": {"electrons_per_atom": 2.4, "centre_eV": -3.84, "lower_mark_eV": -6.3, "upper_mark_eV": -1.3}}, "states_at_the_fermi_level_per_eV_per_atom": 0.5, "mean_states_per_eV_per_atom_in_ranges_from_the_fermi_level": {"−1.5 to 0 eV": 0.67, "−0.3 to 0 eV": 0.44, "0 to 0.3 eV": 0.79, "0 to 1.5 eV": 1.2}, "shares_at_the_fermi_level_percent": {"V 3d": 47, "Co 3d": 24, "Ru 4d": 16, "Al 3p": 8, "the rest": 5}, "states_at_the_fermi_level_per_eV_per_atom_of_its_element": {"V 3d": 0.94, "Co 3d": 0.47, "Ru 4d": 0.33, "Al 3p": 0.17}}, "ground_state": {"method": "r²SCAN", "program": "our DFT code", "energy_above_hull_meV_per_atom": 53, "magnetic_order": "antiferromagnetic"}, "notes_on_the_results": {"notes": ["Within 1.5 eV of the Fermi level the density of states, per eV and atom and averaged over about 0.1 eV, is highest (2.24) at +1.15 eV. Within 1.5 eV of the Fermi level it is lowest (0.14) at −0.75 eV."]}, "run_times": {"this_property": ["Our DFT code, r²SCAN single point with density of states (8 atoms, 486 k-points, 2,816-point k-mesh for the density of states, spin-polarised): 50 s on 16 vCPUs (AMD EPYC)."]}}